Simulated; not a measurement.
{"formula": "BaPbBr2F2", "space_group": "P4mm", "property": "effective masses", "method": {"name": "r²SCAN without spin–orbit coupling or phonons, as the bare bands' conductivity masses, averaged over each edge's carriers at 300 K", "program": "The DFT code and BoltzTraP2 26.3.1"}, "notes": ["A carrier's mass is the harmonic mean over directions.", "The distance to the next band is the least at one k-point, among the states within 0.1 eV of the edge.", "Spin–orbit coupling on its heavy atoms can change the masses markedly.", "Coordinates of k are in the reciprocal axes of the conventional cell.", "The remaining notes are on the crystal's structure and ground state.", "Without spin–orbit coupling, the gap in r²SCAN of a halide of Tl or Pb is typically about 10% too narrow.", "With spin–orbit coupling a gap in r²SCAN is usually too narrow, so it needn't be nearer the real one than the gap without."], "caution": "Some of these results are doubtful; see the notes after them.", "values": {"electron_mass_mₑ": 0.44, "electron_masses_by_direction_mₑ": {"in the ab plane": 0.55, "along c": 0.31}, "electron_density_of_states_mass_mₑ": 0.45, "effective_density_of_conduction_states_at_300_K_per_cm3": 7.5e+18, "conduction_bottom_at": "Z", "distance_to_the_next_conduction_band_eV": 1.87, "hole_mass_mₑ": 3.5, "hole_masses_by_direction_mₑ": {"in the ab plane": 2.5, "along c": 13}, "hole_density_of_states_mass_mₑ": 8.2, "effective_density_of_valence_states_at_300_K_per_cm3": 5.9e+20, "valence_top_at": "near k = (0.17, 0, 0.5)", "distance_to_the_next_valence_band_eV": 0.15}, "structure": {"cell": {"a": 4.368, "c": 7.506}, "sites": [["Ba", "1a", 0, 0, 0], ["Pb", "1b", 0.5, 0.5, 0.383], ["Br", "1a", 0, 0, 0.5318], ["Br", "1b", 0.5, 0.5, 0.83], ["F", "2c", 0.5, 0, 0.1971]], "relaxed_in": "r²SCAN", "starting_structure": "a calculated one from the Open Quantum Materials Database"}, "ground_state": {"method": "r²SCAN", "program": "dft", "energy_above_hull_meV_per_atom": 15, "magnetic_order": "none"}, "notes_on_the_results": {"on_the_method": {"known_error": "We have no test on bands as narrow as its holes', whose masses depend strongly on the functional, and whose real carriers often hop as small polarons."}}, "run_times": {"this_property": ["r²SCAN single point with band energies, 5 runs (6 atoms, 64 k-points): from 5 s (bands at 1 k-point) to 21 s (bands at 253 k-points) on 4 vCPUs (Intel Xeon), summing to 65 s.", "r²SCAN single point with band energies, 2 runs (6 atoms, 64 k-points, bands at 320 k-points): 6 to 12 s each on 16 vCPUs.", "BoltzTraP2, band interpolation and Boltzmann transport (6 atoms, 4 bands, 513 irreducible k-points): 17 s on 4 vCPUs (Intel Xeon).", "Together these used 10 vCPU-minutes."]}}